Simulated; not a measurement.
{"formula": "AgCuInGaTe4", "space_group": "I-4", "property": "point defect", "of": {"defect": "F on Te's site"}, "method": {"name": "DD-RSH-CAM supercell at one k-point, with the atoms held where r²SCAN+rVV10 left them after a search in PBEsol, and corrected for its size", "program": "VASP 6.6.1, with our DFT code for the band gap and the permittivities, and pydefect 0.10.1 for the correction", "known_error": "Seventeen donors' levels were 0.19 eV from measured ones on average, but the six deeper than 0.1 eV were 0.4 off and the worst 1.7."}, "notes": ["Charges from +1 to −1 were calculated, in a supercell of 48 atoms whose images lie 11.6 Å apart. There, at one mean-value k-point, away from Γ, VASP relaxed eleven defect structures with PBEsol, and then, with r²SCAN+rVV10, the best at each charge that the defect held. A relaxation stops, often at its first step in the second functional, once it is predicted to gain under 4 meV more in the first or 8 meV in the second, and that gain is counted. One that runs out of steps may have up to 50 meV left. The size correction (after Kumagai and Oba) uses a static permittivity of 12.8 to 13.4 by axis.", "Only the nearest neighbours are listed, so longer bonds may be left out.", "The remaining notes are on the crystal's structure and ground state.", "r²SCAN+rVV10 puts Cu's and Ag's filled d levels too high, so such a compound's gap is typically 0.6 to 1.1 eV too narrow, and can close.", "With spin–orbit coupling a gap in r²SCAN+rVV10 is usually too narrow, so it needn't be nearer the real one than the gap without."], "structure": {"cell": {"a": 6.256, "c": 12.25}, "sites": [["Ag", "2a", 0, 0, 0], ["Cu", "2c", 0, 0.5, 0.25], ["In", "2d", 0, 0.5, 0.75], ["Ga", "2b", 0, 0, 0.5], ["Te", "8g", 0.2241, 0.2581, 0.3744]], "relaxed_in": "r²SCAN+rVV10", "starting_structure": "a calculated one from the Materials Project"}, "values": {"host_band_gap_eV": 1.4, "stable_charges": [1, -1], "transition_levels": [{"charges": "+1/-1", "above_valence_band_eV": 0.76, "below_conduction_band_eV": 0.64}]}, "ground_state": {"method": "r²SCAN+rVV10", "program": "our DFT code", "energy_above_hull_meV_per_atom": 5, "magnetic_order": "none"}, "notes_on_the_results": {"notes": ["VASP then ran DD-RSH-CAM on three of the defect's structures and on the perfect cell, with the atoms held. Those are the states that were stable in r²SCAN or might become so, and the hybrid hasn't tested any other charge. The valence-band top is the perfect cell's highest level, moved by r²SCAN's step from its k-point to the true top, and the gap of 1.4 eV is DD-RSH-CAM's by our DFT code. These values leave out spin–orbit coupling, which narrows the ground state's gap by 0.18 eV. DD-RSH-CAM's share of exact exchange falls from 100% at short range to 9% at long range, which is the inverse of the crystal's electronic permittivity, and is half way between at 0.4 Å. In our tests DD-RSH-CAM gives Cu₂O its measured gap, but makes those of CuCl, CuBr and CuI 0.5 to 0.8 eV too wide.", "As the Fermi level rises through the gap, the defect's charge goes from +1 to −1. (+1/−1) lies 0.76 eV above the valence-band top and 0.64 eV below the conduction-band bottom. It takes more than one electron at once (negative U), and there the charge 0 lies 0.15 eV higher.", "Counting from the valence-band top, the study from r²SCAN+rVV10's energies, in HSE06's gap of 1.1 eV, has (+1/−1) at 0.52 eV. That puts (+1/−1) 0.59 eV below HSE06's conduction-band bottom.", "At a charge of +1, it has 1 Ga at 1.95 Å and 1 In at 2.27 Å, where Te had 1 Cu at 2.57 Å, 1 Ga at 2.63 Å, 1 Ag at 2.76 Å and 1 In at 2.81 Å (of which 1 Ag is now 3.99 Å away and 1 Cu is now 4.01 Å away), and lies 1.1 Å off the site. At a charge of −1, it has 1 Ga at 1.86 Å and 1 In at 2.44 Å, where Te had 1 Cu at 2.57 Å, 1 Ga at 2.63 Å, 1 Ag at 2.76 Å and 1 In at 2.81 Å (of which 1 Ag is now 3.54 Å away and 1 Cu is now 3.57 Å away), and lies 1.1 Å off the site, and one In atom has moved 1.5 Å towards the defect's site."]}, "run_times": {"this_property": ["Our DFT code, r²SCAN DFPT permittivity and Born charges with their ground state (8 atoms, 144 k-points, further k-points of its own for the field's response): 2.1 min on 16 vCPUs (AMD EPYC).", "Our DFT code, RPA@r²SCAN dielectric matrix at one q-point with its ground state (8 atoms, 4 k-points, 1,000 empty bands, 150 eV screening cutoff): 26 s on 16 vCPUs (AMD EPYC).", "Our DFT code, DD-RSH-CAM single point (8 atoms, 75 k-points): 73 s on 16 vCPUs (AMD EPYC).", "Our DFT code, DD-RSH-CAM's screened stand-in single point with band energies (8 atoms, 75 k-points, bands at 1 k-point): 1.8 min on 16 vCPUs (AMD EPYC).", "Our DFT code, r²SCAN single point, 2 runs (8 atoms): 13 s (36 k-points) and 27 s (144 k-points) on 4 vCPUs (Intel Xeon Platinum 8488C).", "Our DFT code, r²SCAN single point with band energies, 3 runs (8 atoms): from 14 s (5×5×5 k-mesh, bands at 3 k-points) to 46 s (75 k-points, bands at 4 k-points) on 4 vCPUs, summing to 1.7 min.", "Our DFT code, HSE06 single point with band energies (8 atoms, 75 k-points, bands at 1 k-point): 69 s on 16 vCPUs (Intel Xeon).", "Our DFT code, r²SCAN DFPT Γ-point phonons, permittivity and Born charges with their ground state (8 atoms, 144 k-points, further k-points of its own for the field's response): 2.8 min on 16 vCPUs (Intel Xeon).", "pydefect, finite-size charge corrections, 12 runs: 2 to 4 s each on 4 vCPUs, summing to 30 s.", "Its runs, timed or not, include those on the perfect crystal, and the semilocal search for the defect's structures."]}}